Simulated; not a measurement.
{"formula": "AgCoSe2", "space_group": "C2/m", "property": "relaxed structure and formation energy", "method": {"name": "r²SCAN", "program": "dft", "known_error": "On compounds other than oxides and halides in our tests, it missed measured formation enthalpies by 0.06 eV per atom and volumes by 1.6% on average. Its competing phases and elements may have used any of our builds. Put on one zero, their energies agreed within 0.13 meV per atom in nine of ten, but about one magnetic run in fifty ended in another state."}, "notes": ["A learned potential took the relaxation's first steps, and DFT finished it. No distortion of lower symmetry was looked for, except any that an order of spins or orbitals brings, so the crystal may be unstable against one.", "The hull is built from a list of measured and predicted phases of these elements, in the same method. Most of those were relaxed by a learned potential and then loosely by DFT, which in a few left the potential's cell as it was.", "In our tests the cohesive energies of 22 transition metals missed by 0.4 eV per atom on average, and a compound carries its elements' errors in proportion.", "A label such as Co1 counts that element's sites, in the structure's order.", "The formation energy is relative to fcc Ag, ferromagnetic fcc Co (lower in r²SCAN than its usual form) and trigonal Se.", "Our list of phases has no other structure of this formula, so none was compared.", "r²SCAN puts Cu's and Ag's filled d levels too high, so such a compound's gap is typically 0.6 to 1.1 eV too narrow, and can close."], "caution": "Some of these results are doubtful; see the notes after them.", "structure": {"cell": {"a": 15.009, "b": 3.53, "c": 6.12, "beta": 97.88}, "sites": [["Ag", "4i", 0.2502, 0, 0.7195], ["Co", "2a", 0, 0, 0], ["Co", "2d", 0, 0.5, 0.5], ["Se", "4i", 0.0821, 0, 0.6927], ["Se", "4i", 0.4184, 0, 0.8044]], "relaxed_in": "r²SCAN", "before_relaxation": {"source": "a calculated one from the Alexandria database", "space_group": "C2/m", "cell": {"a": 15.144, "b": 3.54, "c": 6.169, "beta": 97.9}, "sites": [["Ag", "4i", 0.2502, 0, 0.7095], ["Co", "2a", 0, 0, 0], ["Co", "2d", 0, 0.5, 0.5], ["Se", "4i", 0.081, 0, 0.6927], ["Se", "4i", 0.4196, 0, 0.8034]]}}, "values": {"formation_energy_eV_per_atom": -0.246, "energy_above_hull_meV_per_atom": 15, "cohesive_energy_eV_per_atom": 3.41, "band_gap_eV": 0.0, "states_at_fermi_level_per_eV_per_atom": 0.05, "unenhanced_sommerfeld_coefficient_mJ_per_K2_per_mol_of_atoms": 0.11, "density_g_per_cm3": 6.72, "volume_Å3_per_atom": 20.07, "magnetic_order": "none", "dimensions_of_bonding": 3, "is_polar": false, "nearest_neighbours_Å": {"Co–Se": 2.37, "Ag–Se": 2.51}, "neighbours": {"Ag": "2 Se at 2.51 Å (172° apart) and 2 Ag at 3.21 Å", "Co1": "6 Se (4 at 2.38 and 2 at 2.39 Å) [CoSe₆ octahedron, angles 84 to 96°]", "Co2": "6 Se at 2.37 Å [CoSe₆ octahedron, angles 84 to 96°]", "Se1": "3 Co (2 at 2.37 and 1 at 2.39 Å) and 1 Ag at 2.51 Å", "Se2": "3 Co (1 at 2.37 and 2 at 2.38 Å) and 1 Ag at 2.51 Å"}, "shortest_distances_of_other_pairs_Å": {"Co–Co": 3.53}, "lowest_mixture_of_other_formulas": [{"formula": "Co3Se4", "space_group": "Fd-3m", "share_of_atoms": 0.438, "formation_energy_eV_per_atom": -0.339, "structure_is_from": "the Materials Project"}, {"formula": "Ag2Se", "space_group": "P2_12_12_1", "share_of_atoms": 0.375, "formation_energy_eV_per_atom": -0.132, "structure_is_from": "the Materials Project"}, {"formula": "CoSe2", "space_group": "Pnnm", "share_of_atoms": 0.188, "formation_energy_eV_per_atom": -0.335, "structure_is_from": "the Materials Project"}], "energy_above_that_mixture_meV_per_atom": 15}, "notes_on_the_results": {"notes": ["The states at the Fermi level are averaged over about 0.1 eV. Its bands overlap so little that this average may be what gives it most of them, so they and the Sommerfeld coefficient are only rough.", "Through its 6 Se, each Co shares edges with 6 Co. That count leaves out Ag.", "No lower state came from starting with parallel or opposed spins.", "Any gap is under 0.05 eV, as the valence and conduction bands touch or nearly do. They are at most 0.02 eV apart."]}, "run_times": {"relaxation_and_ground_state": ["The learned potential PET-OMat, first guess at the structure, which DFT may not use (8 atoms): 7 s on 4 vCPUs (Intel Xeon).", "r²SCAN single point, 9 runs (8 atoms): from 8 s (64 k-points, spin-polarised) to 35 s (200 k-points, spin-polarised, light settings) on 4 vCPUs, summing to 3.4 min.", "r²SCAN single point, 12 runs: from 10 s (8 atoms, 200 k-points, spin-polarised, light settings) to 73 s (16 atoms, 120 k-points, spin-polarised, light settings) on 16 vCPUs, summing to 6.3 min.", "r²SCAN relaxation, 2 runs (8 atoms): 12 s (120 k-points, 6 steps) and 18 s (240 k-points, 4 steps) on 16 vCPUs (Intel Xeon).", "r²SCAN single point with band energies, 2 runs (8 atoms, 288 k-points): 17 s (bands at 406 k-points) and 32 s (bands at 1,338 k-points) on 16 vCPUs (Intel Xeon).", "r²SCAN single point with band energies, 2 runs (8 atoms, 288 k-points): 22 s (bands at 15 k-points) and 32 s (bands at 20 k-points) on 4 vCPUs (Intel Xeon).", "Together these used 2.3 vCPU-hours."]}}